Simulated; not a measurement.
{"material": "Fm-3m Co₂FeAl(110) on Fd-3m YPt₂(110)", "family": "joints between two conductors", "design": {"substrate": "YPt2", "film": "Co2FeAl", "fit": 1}, "method": "One abrupt interface between two stoichiometric slabs in vacuum, at 0 K, with the film strained to the substrate. Indices are on the axes of each space group's standard setting. Each crystal was relaxed beforehand in r²SCAN+rVV10 in VASP. The learned potential PET-MAD ranked its faces and endings, and with D3 chose the arrangement, and but for magnetic metals and some other magnets set the film's thinning and inner displacements and each slab's far face, which DFT holds as they are. r²SCAN+rVV10 in our DFT code (PAW, 480 eV, dipole correction) relaxed up to 6 Å on each side of the interface, and the same atoms of each slab alone, for up to three pairs of endings. The values are those of the pair with the highest work of separation less the cost of its two cuts, which is the potential's less what the bare slabs gain in DFT.", "check_against_measurements": {"summary": "The works were compared with published values for 30 pairs. The 6 pairs of solid elements, whose values rest on estimated surface energies, were 0.27 J/m² off (root mean square), but the 24 of a metal on a carbide, nitride or boride, mostly measured as liquid drops and then raised by 28% (the median by which the solid metals' calculated surface energies exceed their liquids' measured surface tensions), were 1.3 J/m² too high on average, and their differences hardly beat predicting none (1.15 against 1.26 J/m²). The work functions of 41 faces, nearly all of elements, were 0.31 eV off, and 0.11 eV too low on average. Works between other compounds, and the distance, are unchecked. About a fifth of the library was added after this comparison: most of its magnets, ordered alloys and semimetals, every crystal of over 24 atoms, and those with Pr, Nd or a noble gas.", "properties": {"work of separation": {"bar": "missed, with an error in a change of 1.18 J/m², against a bar of 0.45 and 1.44 for predicting no change", "least_change_taken_as_resolved": "1.45 J/m²"}, "contact potential": {"bar": "missed, with an error in a change of 0.41 eV, against a bar of 0.30 and 0.82 for predicting no change", "least_change_taken_as_resolved": "0.45 eV"}}}, "warnings": ["Nothing tests how far the two crystals would react in time, or whether this interface could be grown. Other faces, endings or oxygen contents can give very different values."], "substrate": {"formula": "YPt2", "space_group": "Fd-3m", "lattice_lengths_A": [7.633, 7.633, 7.633], "face": "(110)", "cells_in_the_ending": 1, "outer_planes_before_relaxing": "Pt₂, Y₂Pt₂ at 1.3 Å, Pt₂ at 2.7 Å", "on_the_relaxed_bare_face": "each element's outermost atom lies at a depth of 0.0 Å for Pt and 1.0 Å for Y", "bare_work_function_eV": 4.42}, "film": {"formula": "Co2FeAl", "space_group": "Fm-3m", "lattice_lengths_A": [5.644, 5.644, 5.644], "face": "(110)", "cells_in_the_ending": 1, "outer_planes_before_relaxing": "Co₂FeAl, Co₂FeAl at 2.0 Å", "on_the_relaxed_bare_face": "each element's outermost atom lies at a depth of 0.0 Å for Al, 0.2 Å for Co and 0.2 Å for Fe", "note": "The lattice lengths are the unstrained crystal's, and the bare levels the strained film's.", "bare_work_function_eV": 4.89}, "fit": "2 cells of Co₂FeAl(110) on 1 of YPt₂(110), with [001] along [1-10], in 41.2 Å² and 78 atoms; the film is strained by −4.4% and −4.4% in the plane and +4.8% along its normal", "values": {"work_of_separation_J_per_m2": 3.4, "shortest_distance_across_A": 2.46, "contact_potential_eV": 0.47}, "standard_errors": {}, "definitions": {"work_of_separation_J_per_m2": "The energy to part the interface into two relaxed slabs, with the film still strained.", "shortest_distance_across_A": "The shortest distance between an atom of the substrate and one of the film.", "contact_potential_eV": "The film's work function less the substrate's, on the bare faces that join."}, "search": ["the learned potential PET-MAD, with D3's dispersion, relaxed 30 placings of 3 pairs of endings, and has a work of separation of 3.48 J/m² for this one", "YPt₂ ends, before relaxing and in one cell of its face, in Pt₂, Y₂Pt₂ at 1.3 Å, Pt₂ at 2.7 Å", "Co₂FeAl ends, before relaxing and in one cell of its face, in Co₂FeAl, Co₂FeAl at 2.0 Å", "the potential has no spin, and was given Ni in place of Co and Cr in place of Fe", "in the search, ferromagnetic Co₂FeAl kept its bulk's structure throughout"], "other_endings": ["in the same DFT with YPt₂ ending in Pt, Y₂Pt₂ at 1.3 Å, Pt₂ at 2.7 Å (the cut goes through a plane of Pt₂, and leaves it partly filled, with Pt), which ranks 0.39 J/m² behind: contact potential +0.78 eV and work of separation 2.94 J/m², with a bare work function of 4.11 eV for YPt₂ and Co–Pt nearest across (its joined cell's furthest atom, of Pt, moved 0.78 Å)", "in the same DFT with YPt₂ ending in Y₂Pt₂, Pt₂ at 1.3 Å, Y₂Pt₂ at 2.7 Å, which ranks 0.44 J/m² behind: contact potential +1.46 eV and work of separation 2.96 J/m², with a bare work function of 3.42 eV for YPt₂ and Al–Pt nearest across (its joined cell's furthest atom, of Fe, moved 0.33 Å)"], "bonding": "shortest distance across 2.46 Å (Al–Pt, the film's atom first); contacts within 1.17 times their covalent radii and 0.7 Å of both atoms' shortest: Al–Pt 4.9 per nm² at 2.46 Å, Fe–Pt 4.9 per nm² at 2.49 Å, Co–Pt 9.7 per nm² at 2.68–2.71 Å, Co–Y 4.9 per nm² at 3.04–3.05 Å", "structure": {"cell_A": [[5.397, 0.0, 0.0], [0.0, 7.633, 0.0], [0.0, 0.0, 38.4]], "symbols": "Y Y Pt Pt Pt Pt Y Y Pt Pt Pt Pt Y Y Pt Pt Pt Pt Y Y Pt Pt Pt Pt Y Y Pt Pt Pt Pt Co Co Fe Al Co Co Fe Al Co Co Fe Al Co Co Fe Al Co Co Fe Al Co Co Fe Al Co Co Fe Al Co Co Fe Al Co Co Fe Al Co Co Fe Al Co Co Fe Al Co Co Fe Al", "substrate_atoms": 30, "positions_from_the_learned_potential_A": [[0.0, 5.87, 7.02], [2.7, 3.68, 7.02], [4.05, 0.95, 7.35], [1.35, 0.96, 7.35], [2.7, 6.4, 7.96], [5.39, 3.14, 7.96], [2.71, 1.9, 9.74], [0.01, 0.01, 9.74], [1.35, 4.76, 9.64], [4.05, 4.78, 9.64], [5.4, 2.85, 10.91], [2.7, 6.69, 10.91], [0.0, 5.72, 12.28], [2.7, 3.82, 12.28], [4.05, 0.95, 12.28], [1.35, 0.95, 12.28], [2.7, 6.68, 13.63], [0.0, 2.86, 13.63], [2.69, 1.95, 15.05], [5.39, 7.6, 15.05], [1.32, 4.79, 14.94], [4.02, 4.76, 14.95], [5.4, 2.9, 16.28], [2.69, 6.64, 16.28], [0.0, 5.85, 18.02], [2.72, 3.69, 18.03], [4.05, 0.95, 17.58], [1.36, 0.96, 17.57], [2.67, 6.59, 18.91], [0.04, 2.95, 18.91], [0.01, 6.68, 31.38], [2.71, 6.68, 31.38], [4.06, 0.96, 31.38], [1.36, 0.96, 31.38], [2.71, 0.96, 29.29], [0.01, 0.96, 29.29], [1.36, 6.68, 29.29], [4.06, 6.68, 29.29], [0.01, 6.68, 27.2], [2.71, 6.68, 27.2], [4.06, 0.96, 27.2], [1.36, 0.96, 27.2], [2.71, 0.96, 25.1], [0.01, 0.96, 25.1], [1.36, 6.68, 25.1], [4.06, 6.68, 25.1], [0.01, 6.68, 23.01], [2.71, 6.68, 23.01], [4.06, 0.96, 23.01], [1.36, 0.96, 23.01], [2.71, 0.96, 20.92], [0.01, 0.96, 20.92], [1.36, 6.68, 20.92], [4.06, 6.68, 20.92], [0.01, 2.87, 31.38], [2.71, 2.87, 31.38], [4.06, 4.77, 31.38], [1.36, 4.77, 31.38], [2.71, 4.77, 29.29], [0.01, 4.77, 29.29], [1.36, 2.87, 29.29], [4.06, 2.87, 29.29], [0.01, 2.87, 27.2], [2.71, 2.87, 27.2], [4.06, 4.77, 27.2], [1.36, 4.77, 27.2], [2.71, 4.77, 25.1], [0.01, 4.77, 25.1], [1.36, 2.87, 25.1], [4.06, 2.87, 25.1], [0.01, 2.87, 23.01], [2.71, 2.87, 23.01], [4.06, 4.77, 23.01], [1.36, 4.77, 23.01], [2.71, 4.77, 20.92], [0.01, 4.77, 20.92], [1.36, 2.87, 20.92], [4.06, 2.87, 20.92]], "relaxed_positions_A": [[0.0, 5.87, 7.02], [2.7, 3.68, 7.02], [4.05, 0.95, 7.35], [1.35, 0.96, 7.35], [2.7, 6.4, 7.96], [5.39, 3.14, 7.96], [2.71, 1.9, 9.74], [0.01, 0.01, 9.74], [1.35, 4.76, 9.64], [4.05, 4.78, 9.64], [5.4, 2.85, 10.91], [2.7, 6.69, 10.91], [0.0, 5.72, 12.28], [2.7, 3.82, 12.28], [4.05, 0.95, 12.28], [1.35, 0.95, 12.28], [2.7, 6.68, 13.63], [0.0, 2.86, 13.63], [2.69, 1.96, 15.06], [5.39, 7.59, 15.06], [1.32, 4.79, 14.94], [4.02, 4.75, 14.94], [5.39, 2.92, 16.29], [2.7, 6.62, 16.29], [0.01, 5.85, 18.04], [2.7, 3.69, 18.04], [4.05, 0.95, 17.58], [1.36, 0.96, 17.59], [2.7, 6.6, 18.91], [0.01, 2.94, 18.91], [0.01, 6.68, 31.2], [2.71, 6.68, 31.2], [4.05, 0.96, 31.2], [1.36, 0.96, 31.2], [2.71, 0.96, 29.11], [0.01, 0.96, 29.11], [1.36, 6.68, 29.11], [4.05, 6.68, 29.11], [0.01, 6.68, 27.02], [2.71, 6.68, 27.02], [4.05, 0.96, 27.02], [1.36, 0.96, 27.02], [2.7, 0.96, 24.96], [0.01, 0.95, 24.96], [1.36, 6.68, 24.98], [4.05, 6.68, 24.99], [-0.0, 6.68, 22.96], [2.71, 6.68, 22.95], [4.05, 0.96, 22.87], [1.36, 0.96, 22.89], [2.68, 0.93, 20.78], [0.03, 0.99, 20.78], [1.32, 6.67, 20.98], [4.1, 6.66, 20.93], [0.01, 2.86, 31.2], [2.71, 2.86, 31.2], [4.05, 4.77, 31.2], [1.36, 4.77, 31.2], [2.71, 4.77, 29.11], [0.01, 4.77, 29.11], [1.36, 2.86, 29.11], [4.05, 2.86, 29.11], [0.01, 2.86, 27.02], [2.71, 2.86, 27.02], [4.05, 4.77, 27.02], [1.36, 4.77, 27.02], [2.7, 4.77, 24.98], [0.01, 4.77, 24.98], [1.35, 2.86, 24.98], [4.06, 2.86, 24.99], [-0.0, 2.86, 22.95], [2.71, 2.86, 22.96], [4.05, 4.77, 22.92], [1.36, 4.77, 22.94], [2.67, 4.78, 20.88], [0.04, 4.76, 20.88], [1.39, 2.87, 20.98], [4.01, 2.88, 20.93]], "largest_force_eV_per_A": 0.043}, "run_times": ["structure search with the learned potential PET-MAD and D3 (78 atoms): 198 s on 16 vCPUs (AMD EPYC).", "r²SCAN+rVV10 relaxation of a slab in our DFT code, 7 runs (30 to 78 atoms): 57 to 748 s each on 16 vCPUs (AMD EPYC, Intel Xeon).", "r²SCAN+rVV10 single point of a slab in our DFT code, 7 runs (30 to 78 atoms): 27 to 421 s each on 16 vCPUs (AMD EPYC, Intel Xeon)."]}